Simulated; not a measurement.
{"formula": "Ba3Bi2TeO9", "space_group": "P-3c1", "property": "relaxed structure and ground state", "method": {"name": "PBE+D3", "program": "dft", "in_general": "The crystal is relaxed with density functional theory in a plane-wave PAW code, using PBE+D3, with spin. That is PBE, a GGA functional, with the D3(BJ) correction for dispersion forces. DFT starts from a learned potential's guess (PET-MAD or PET-OMat) where that lies near the starting structure, and from the starting structure too where the guess goes far. A few collinear magnetic orders are tried wherever a moment survives, and the relaxation keeps the starting symmetry unless such an order lowers it. All this is at 0 K, for perfectly ordered crystals, without zero-point energy, spin–orbit coupling or a Hubbard U.", "caveats": ["Spin–orbit coupling, which is left out, may narrow this gap. In our tests on 266 insulators with bismuth, pooled over methods from PBE and r²SCAN to hybrids and G₀W₀, it took 0.45 eV off the gap in the median, and up to 1.7."]}, "structure": {"cell": {"a": 6.225, "c": 14.816}, "sites": [["Ba", "2a", 0, 0, 0.25], ["Ba", "4d", "1/3", "2/3", 0.0824], ["Bi", "4d", "1/3", "2/3", 0.3331], ["Te", "2b", 0, 0, 0], ["O", "6f", 0.4386, 0, 0.25], ["O", "12g", 0.0717, 0.2874, 0.9241]], "relaxed_in": "PBE+D3", "starting_structure": "a measured one from the Crystallography Open Database", "before_relaxation": {"space_group": "P-3c1", "cell": {"a": 6.183, "c": 14.864}, "sites": [["Ba", "2a", 0, 0, 0.25], ["Ba", "4d", "1/3", "2/3", 0.081], ["Bi", "4d", "1/3", "2/3", 0.3314], ["Te", "2b", 0, 0, 0], ["O", "6f", 0.4543, 0, 0.25], ["O", "12g", 0.0866, 0.2882, 0.926]]}}, "values": {"volume_Å3_per_atom": 16.57, "density_g_per_cm3": 7.36, "formation_energy_eV_per_atom": -2.005, "band_gap_eV": 2.17, "least_direct_gap_eV": 2.2, "magnetic_order": "none"}, "measured": ["Measured at an unlisted temperature: a = 6.183 Å and c = 14.864 Å (Park and Woodward, International Journal of Inorganic Materials 2, 153, 2000; COD 1521722). The relaxed volume is 1.0% larger. In the measured cell, the relaxed fractional coordinates put every atom within 0.10 Å of its measured place."], "notes_on_the_results": {"notes": ["Relaxed Ba₃Bi₂TeO₉: space group P-3c1, 30 atoms in the primitive cell, 16.57 Å³ per atom, 7.36 g/cm³", "Neighbours: Ba1 has 9 O (3 at 2.73 and 6 at 3.04 Å) [3 more O at 3.49 Å]. Ba2 has 9 O (3 at 2.68, 3 at 3.09 and 3 at 3.14 Å) [3 more O at 3.57 Å]. Bi has 6 O (3 at 2.21 and 3 at 2.49 Å). Te has 6 O at 1.97 Å [TeO₆ octahedron]. O1 has 2 Bi at 2.21 Å (160° apart) and 3 Ba (1 at 2.73 and 2 at 3.09 Å). O2 has 1 Te at 1.97 Å, 1 Bi at 2.49 Å and 3 Ba (1 at 2.68, 1 at 3.04 and 1 at 3.14 Å). The shortest Ba–Bi distance is 3.69 Å.", "Formation energy: −2.005 eV per atom, from bcc Ba (space group Im-3m), rhombohedral Bi (space group R-3m), trigonal Te (space group P3_121) and O₂ molecules.", "Magnetism: no moments survive from a start with parallel spins.", "Band gap (PBE+D3): 2.17 eV, indirect, from a point near k = (0.01, 0.24, 0.11) to a point near k = (0, 0.35, 0.31). At their nearest, the two edges' k-points lie 0.15 Å⁻¹ apart. The least direct gap is 2.20 eV, at a point near k = (0, 0.31, 0.28). Spin–orbit coupling, which is left out, may narrow this gap. In our tests on 266 insulators with bismuth, pooled over methods from PBE and r²SCAN to hybrids and G₀W₀, it took 0.45 eV off the gap in the median, and up to 1.7. Here k is in the reciprocal axes of the conventional cell."]}, "run_times": {"this_calculation": ["PBE+D3 single point, 2 runs (30 atoms): 26 s (36 k-points, spin-polarised) and 27 s (72 k-points) on 4 vCPUs (Intel Xeon).", "PBE+D3 relaxation (30 atoms, 36 k-points, 5 steps): 6 s on 16 vCPUs (AMD EPYC).", "PBE+D3 single point with band energies, 3 runs (30 atoms, 36 k-points): from 9 s (bands at 35 k-points) to 16 s (bands at 76 k-points) on 16 vCPUs, summing to 35 s.", "PBE+D3 single point with band energies (30 atoms, 36 k-points, bands at 19 k-points): 18 s on 4 vCPUs (Intel Xeon).", "s-dftd3, D3 dispersion energies at several volumes (30 atoms): 2 s on 4 vCPUs (AMD EPYC).", "Together these used 16 vCPU-minutes."]}}